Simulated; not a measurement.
{"formula": "Pt3IrO8", "space_group": "P6_3mc", "property": "orbital make-up of the electronic states", "method": {"name": "r²SCAN, with Löwdin's projections of the states", "program": "our DFT code", "known_error": "In our tests on 61 crystals, our DFT code and VASP agreed within 0.05 eV on a centre and 1 point on a share nine times in ten, but another choice of orbitals often changes a share by 10 to 60% of itself, and typically moves a centre by 0.1 eV, or by 0.3 for an early metal's d and 0.7 for a metal's p."}, "notes": ["Our DFT code projects the states on free atoms' orbitals, made orthogonal by Löwdin's method, and our own script averages over energy, so counts and shares are approximate.", "A shell's centre is the mean energy of the middle 80% of its filled states, over all its element's atoms, and its marks are the means around their 10% and 90% points. Its count includes its share of the bonds, so a formally empty shell has one too.", "What a shell has below the lowest energy that is counted, as in the 2s bands of N, O and F, is left out, so its count can be short.", "Energies are from the valence-band top, and states are counted down to −12 eV. A shell may have gaps between its marks, so its centre is a mean and needn't be a level. Weight in a distant band can pull a mark far out, and the centre too.", "The shares of the highest filled and the lowest empty state are means over any states that are degenerate with them. Those within 0.3 eV can differ, since a flatter band nearby can outweigh that state.", "The rest of the states lies in shells that aren't named, such as most elements' outer s, or in no orbital, as between the atoms. Most metals' empty p shells aren't projected on, so their neighbours' counts and shares take in part of that weight.", "The remaining notes are on the crystal's structure and ground state.", "The ground state's two gaps alone don't show whether spin–orbit coupling has inverted the bands.", "With spin–orbit coupling a gap in r²SCAN is usually too narrow, unless the bands are inverted, so it needn't be nearer the real one than the gap without.", "The magnetic orders were compared without spin–orbit coupling, which is strong on Ir, and can change which is lowest.", "r²SCAN can choose the wrong magnetic order, or give one to a crystal that really has none."], "caution": "The crystal's structure or ground state is in some doubt; see the notes after the results.", "structure": {"cell": {"a": 6.108, "c": 8.89}, "sites": [["Pt", "6c", 0.1674, 0.8326, 0], ["Ir", "2b", "1/3", "2/3", 0.2846], ["O", "2a", 0, 0, 0.1088], ["O", "2b", "1/3", "2/3", 0.8908], ["O", "6c", 0.163, 0.837, 0.3846], ["O", "6c", 0.477, 0.523, 0.1317]], "relaxed_in": "r²SCAN", "starting_structure": "a calculated one from the Alexandria database"}, "values": {"filled_shells": {"Pt 5d": {"electrons_per_atom": 7.6, "centre_eV": -4.21, "lower_mark_eV": -7.7, "upper_mark_eV": -1.2}, "Ir 5d": {"electrons_per_atom": 6.7, "centre_eV": -3.22, "lower_mark_eV": -7.5, "upper_mark_eV": -0.4}, "O 2p": {"electrons_per_atom": 4.8, "centre_eV": -4.71, "lower_mark_eV": -7.7, "upper_mark_eV": -1.3}}, "shares_within_0.3_eV_of_the_valence_band_top_percent": {"O 2p": 46, "Ir 5d": 29, "Pt 5d": 21, "the rest": 3}, "shares_within_0.3_eV_of_the_conduction_band_bottom_percent": {"Ir 5d": 43, "O 2p": 40, "Pt 5d": 14, "the rest": 4}, "shares_of_the_highest_filled_state_percent": {"O 2p": 49, "Ir 5d": 26, "Pt 5d": 23, "the rest": 3}, "shares_of_the_lowest_empty_state_percent": {"Ir 5d": 45, "O 2p": 38, "Pt 5d": 13, "the rest": 4}}, "ground_state": {"method": "r²SCAN", "program": "our DFT code", "energy_above_hull_meV_per_atom": 120, "magnetic_order": "antiferromagnetic"}, "notes_on_the_results": {"notes": ["These states are calculated without spin–orbit coupling, which would split Ir 5d and Pt 5d, and could mix or swap the make-up of the band edges.", "The remaining notes are on the crystal's structure and ground state.", "Without a U, the gap in r²SCAN of a compound with moments on an open d shell can be several times too narrow."]}, "run_times": {"this_property": ["Our DFT code, r²SCAN single point with density of states (24 atoms, 144 k-points, 847-point k-mesh for the density of states, spin-polarised): 2.1 min on 16 vCPUs (AMD EPYC)."]}}